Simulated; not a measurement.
{"formula": "BaZn2V2O8", "space_group": "P-3", "property": "refractive index and optical absorption", "method": {"name": "r²SCAN by independent particles, moved to HSE06's gap, without excitons, local fields, phonons or spin–orbit coupling", "program": "dft", "known_error": "In our tests on 54 crystals with direct gaps over 1.2 eV, it missed the refractive index measured below the gap by 3% on average, while Abbe numbers were about a quarter too high, and absorption near the edge was often only half the measured."}, "notes": ["The onsets share the error of HSE06's gap. In our tests on 35 oxides of early transition metals to which it gave over 4 eV, HSE06's gap was always wider than the measured one, mostly an edge of absorption, by 1.0 eV on average.", "Coordinates of k are in the reciprocal axes of the conventional cell.", "The remaining notes are on the crystal's structure and ground state.", "In our tests on thirteen oxides of pentavalent V, the gap in r²SCAN was from 13% narrower than the measured one to 30% wider, and more often wider."], "structure": {"cell": {"a": 5.553, "c": 8.146}, "sites": [["Ba", "1a", 0, 0, 0], ["Zn", "2d", "1/3", "2/3", 0.2915], ["V", "2d", "1/3", "2/3", 0.7284], ["O", "2d", "1/3", "2/3", 0.524], ["O", "6g", 0.0187, 0.4066, 0.8026]], "relaxed_in": "r²SCAN", "starting_structure": "a calculated one, made by putting other elements into a structure from the Materials Project or the Crystallography Open Database and relaxing it with the learned potential PET-OMat"}, "values": {"refractive_index_at_long_wavelengths": 1.83, "electronic_permittivity": 3.36, "refractive_index_at_589_nm": 1.88, "refractive_index_at_589_nm_by_polarisation": {"across c": 1.86, "along c": 1.9}, "birefringence_at_long_wavelengths": 0.037, "birefringence_at_589_nm": 0.039, "abbe_number": 28, "onset_of_direct_absorption_at_1_per_μm_eV": 5.42, "onset_above_band_gap_eV": 0.1, "onset_of_direct_absorption_at_10_per_μm_eV": 5.45, "direct_absorption_at_589_nm_per_μm": 0, "efficiency_of_an_ideal_solar_cell_0.5_μm_thick_by_direct_absorption_percent": 0.0}, "ground_state": {"method": "r²SCAN", "program": "dft", "energy_above_hull_meV_per_atom": 1, "magnetic_order": "none"}, "notes_on_the_results": {"notes": ["Every transition is moved up by 1.32 eV, which makes the least direct gap 5.42 eV, as in HSE06. The band gap in HSE06 is 5.32 eV, and without phonons nothing is absorbed between the two.", "The transition across r²SCAN's least direct gap, at a point near k = (0.44, −0.03, 0.28), is weak: its Kane energy 2|p|²/m is 0.23 eV, as a mean over polarisations (0.31 across c and 0.06 along c). The first transition at that point whose mean Kane energy is 1 eV or more lies 1.90 eV higher. But absorption is strong just above that gap, so the transition across the least direct gap doesn't describe the edge.", "Up to 12 eV, the mean ε₂, smoothed, has peaks of 5.0 at 5.7 eV, 6.2 at 7.6 eV and 2.9 at 11.4 eV."]}, "run_times": {"this_property": ["HSE06 single point with band energies (13 atoms, 24 k-points, bands at 1 k-point): 12 s on 16 vCPUs (AMD EPYC).", "r²SCAN single point with independent-particle optics, 2 runs (13 atoms, 81 k-points): 11 s (1 k-point for the optics, 40 empty bands) and 3.6 min (60 empty bands) on 4 vCPUs (AMD EPYC).", "Together these used 18 vCPU-minutes."]}}